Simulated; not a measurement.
{"formula": "YCo5P3", "space_group": "Pnma", "property": "magnetic ground state among collinear orders", "method": {"name": "r²SCAN", "program": "dft", "known_error": "On metals of V to Ni other than oxides and halides in our tests, it told rightly whether a magnet has a net moment or is an antiferromagnet in 82 of 96, made strong magnets' net moments 14% too large on average, and gave moments to 13 of 22 that have no magnetic order. Its competing phases and elements may have used one too. Put on one zero, their energies agreed within 0.13 meV per atom in nine of ten, but about one magnetic run in fifty ended in another state."}, "notes": ["The moments are spins alone, and a site's is that within a sphere whose radius is about 0.4 of its atom's shortest bond.", "A label such as Co1 counts that element's sites, in the structure's order.", "Plain r²SCAN's moments in the antiferromagnetic metals that we tested were about right where the measured ones are large, but 1 to 2 μB too high where those are about 2 μB or less. Plain r²SCAN also gives moments, small or large, to many metals that have no magnetic order."], "caution": "Some of these results are doubtful; see the notes after them.", "values": {"magnetic_order": "antiferromagnetic", "kind_of_order_is_decided_in_this_method": false, "net_moment_μB_per_formula_unit": 0.0, "site_moments_μB": {"Co1": [0.67, -0.67], "Co2": [0.17, -0.17], "Co3": [0.27, -0.27], "Co4": [0.61, -0.61], "Co5": [1.42, -1.42]}, "list_of_orders": [{"order": "spins opposed in all of the Co3–Co3 pairs at 2.49 Å and all of the Co3–Co5 pairs at 2.57 Å (0.3 to 1.4 μB on only 4/5 of the Co)", "energy_meV_per_magnetic_atom": -3.1}, {"order": "the ground state's order (spins opposed in all of the Co3–Co3 pairs at 2.49 Å, none of the Co1–Co2 pairs at 2.57 Å, all of the Co3–Co5 pairs at 2.57 Å, all of the Co2–Co3 pairs at 3.45 Å, all of the Co2–Co2 pairs at 5.52 Å and all at 5.54 Å)", "energy_meV_per_magnetic_atom": -3.1}, {"order": "spins opposed in all of the Co3–Co3 pairs at 2.49 Å, none of the Co1–Co2 pairs at 2.57 Å, all of the Co3–Co5 pairs at 2.57 Å and all of the Co2–Co3 pairs at 3.45 Å (0.2 to 1.4 μB on only 9/10 of the Co)", "energy_meV_per_magnetic_atom": -3.1}, {"order": "parallel spins (0.4 to 1.3 μB on only 3/5 of the Co)", "energy_meV_per_magnetic_atom": 0}]}, "structure": {"cell": {"a": 11.66, "b": 3.652, "c": 10.189}, "sites": [["Y", "4c", 0.202, 0.25, 0.0821], ["Co", "4c", 0.1756, 0.25, 0.7792], ["Co", "4c", 0.1974, 0.25, 0.3829], ["Co", "4c", 0.4328, 0.25, 0.9673], ["Co", "4c", 0.488, 0.25, 0.5935], ["Co", "4c", 0.4918, 0.25, 0.2124], ["P", "4c", 0.1127, 0.25, 0.5809], ["P", "4c", 0.3674, 0.25, 0.7717], ["P", "4c", 0.3919, 0.25, 0.3971]], "relaxed_in": "r²SCAN", "starting_structure": "a calculated one from the Materials Project"}, "ground_state": {"method": "r²SCAN", "program": "dft", "energy_above_hull_meV_per_atom": 0}, "notes_on_the_results": {"notes": ["By their coarse meshes of k-points, the list's energies can be several meV off.", "The magnetic order is undecided, since the lowest states are too close to rank with confidence. One of them has a net moment of 1.0 μB per formula unit, and the values are for another. Spins are parallel out to 2.54 Å, and opposed in all of the Co4–Co4 pairs at 2.65 Å and in none of the Co4–Co5 pairs at 2.70 Å. That leaves out the Co atoms with smaller moments. The spins form (001) layers 1.6 to 1.9 Å apart, three up and three down.", "This is the lowest state found from 60 collinear starts. The list's distances and energies, per magnetic atom, are from rougher runs with fewer k-points, on the structure relaxed from parallel spins. With the two compared states relaxed and with the full k-points, this state lies 6.6 meV per magnetic atom below parallel spins. The list leaves out further states, from −3.1 up. The atoms that count as magnetic here are 3/5 of the Co."]}}